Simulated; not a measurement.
{"formula": "ZrFe4Al8", "space_group": "I4/mmm", "property": "phonon spectrum", "method": {"name": "harmonic phonons by finite displacements in r²SCAN", "program": "The DFT code for the forces and phonopy 4.13 for the interpolation, with our own scripts for the force constants and sums", "known_error": "In our tests on crystals that r²SCAN makes magnetic metals, the highest optical frequency at Γ, without any longitudinal shift, was typically 4% from the measured one and at worst 19% (12 crystals), but it gave a stable ferromagnet (hcp Co) a large imaginary mode in two programs."}, "notes": ["The force constants are from frozen waves at 8 distinct wavevectors, on a superlattice that is at least 17 Å across.", "The electrons are smeared by 0.15 eV, which weakens any anomaly that comes from the Fermi surface.", "The sums over the modes are given whether or not the crystal survives to each temperature, and leave out anharmonicity, thermal expansion, the electrons' part and the spins' part.", "The k-points can move a metal's low modes far: in our tests a denser mesh raised one by half in one metal, and made a large imaginary one real in another.", "An instability that the Fermi surface causes between the calculated wavevectors could be missed, as could a weak one to a uniform strain.", "The Debye temperature is that of a Debye spectrum with the same mean frequency, and can lie far from the usual one, which rests on the sound waves.", "The dispersion's lines are in the reciprocal axes of the conventional cell, and run from Γ up to the wave that doubles the primitive cell. A point with * is interpolated, which is least sure for the lowest branches, and can make a real mode imaginary.", "Wavevectors q are in the reciprocal axes of the conventional cell. After ≡ comes the shortest equivalent one.", "The remaining notes are on the crystal's structure and ground state.", "r²SCAN can give a metal moments that are too large, or that the real one lacks, and can choose the wrong order."], "values": {"has_imaginary_modes": false, "highest_frequency_cm-1": 451, "optical_frequencies_at_gamma_cm-1": [142, 142, 153, 157, 181, 183, 183, 192, 217, 217, 219, 219, 242, 246, 251, 251, 267, 267, 273, 276, 279, 284, 284, 299, 307, 331, 333, 340, 340, 353, 353, 362, 365, 410, 420, 420], "frequencies_at_zone_boundary_cm-1": {"q = (1/2, 1/2, 0)": [89, 114, 118, 119, 133, 151, 156, 170, 179, 183, 190, 195, 196, 207, 238, 240, 243, 246, 254, 259, 260, 265, 268, 284, 285, 298, 302, 316, 324, 328, 351, 356, 358, 358, 358, 360, 400, 412, 434], "q = (0, 0, 1) ≡ (1, 0, 0)": [110, 110, 110, 110, 130, 134, 135, 182, 194, 199, 199, 202, 207, 223, 223, 229, 237, 237, 263, 269, 269, 270, 273, 273, 284, 293, 295, 316, 316, 317, 347, 356, 360, 363, 363, 373, 387, 387, 451], "q = (1/2, 0, 1/2)": [116, 117, 143, 146, 152, 162, 171, 194, 203, 203, 205, 218, 227, 229, 234, 236, 238, 256, 258, 261, 270, 280, 281, 285, 290, 291, 300, 302, 321, 326, 329, 330, 343, 345, 351, 360, 407, 408, 433]}, "dispersion_cm-1": {"(ζ, 0, 0)": {"ζ = 0": [0, 0, 0, 142, 142, 153, 157, 181, 183, 183, 192, 217, 217, 219, 219, 242, 246, 251, 251, 267, 267, 273, 276, 279, 283, 283, 299, 307, 331, 333, 340, 340, 353, 353, 362, 365, 410, 420, 420], "ζ = 1/2*": [72, 77, 119, 131, 136, 146, 149, 173, 183, 188, 191, 194, 208, 212, 228, 238, 241, 246, 256, 260, 261, 271, 277, 284, 287, 291, 298, 307, 326, 328, 350, 352, 356, 356, 359, 363, 401, 404, 438], "ζ = 1": [110, 110, 110, 110, 130, 134, 135, 182, 194, 199, 199, 202, 207, 223, 223, 229, 237, 237, 263, 269, 269, 270, 273, 273, 284, 293, 295, 316, 316, 317, 347, 356, 360, 363, 363, 373, 387, 387, 451]}, "(ζ, ζ, 0)": {"ζ = 0": [0, 0, 0, 142, 142, 153, 157, 181, 183, 183, 192, 217, 217, 219, 219, 242, 246, 251, 251, 267, 267, 273, 276, 279, 283, 283, 299, 307, 331, 333, 340, 340, 353, 353, 362, 365, 410, 420, 420], "ζ = 1/4*": [53, 69, 94, 137, 139, 139, 152, 178, 183, 190, 191, 204, 204, 212, 226, 243, 246, 248, 249, 263, 264, 272, 272, 280, 290, 292, 299, 318, 320, 326, 346, 351, 354, 355, 361, 363, 405, 416, 428], "ζ = 1/2": [89, 114, 118, 119, 133, 151, 156, 170, 179, 183, 190, 195, 196, 207, 238, 240, 243, 246, 254, 259, 260, 265, 268, 284, 285, 298, 302, 316, 324, 328, 351, 356, 358, 358, 358, 360, 400, 412, 434]}, "(0, 0, ζ)": {"ζ = 0": [0, 0, 0, 142, 142, 153, 157, 181, 183, 183, 192, 217, 217, 219, 219, 242, 246, 251, 251, 267, 267, 273, 276, 279, 283, 283, 299, 307, 331, 333, 340, 340, 353, 353, 362, 365, 410, 420, 420], "ζ = 1/2*": [116, 116, 145, 145, 152, 152, 170, 176, 209, 209, 218, 230, 230, 235, 235, 239, 239, 254, 258, 262, 272, 272, 281, 281, 281, 299, 300, 302, 326, 326, 331, 340, 340, 340, 354, 356, 406, 406, 429], "ζ = 1": [110, 110, 110, 110, 130, 134, 135, 182, 194, 199, 199, 202, 207, 223, 223, 229, 237, 237, 263, 269, 269, 270, 273, 273, 284, 293, 295, 316, 316, 317, 347, 356, 360, 363, 363, 373, 387, 387, 451]}}, "density_of_states": {"bin_width_cm-1": 25, "percent_of_modes": [0, 0, 0, 1, 5, 6, 6, 8, 8, 11, 11, 11, 7, 9, 8, 1, 4, 2, 0]}, "mean_frequency_cm-1": 259, "mean_frequency_by_element_cm-1": {"Zr": 145, "Fe": 230, "Al": 288}, "debye_temperature_of_the_mean_frequency_K": 497, "widest_gap_cm-1": 14, "branch_groups": [{"branches": 36, "range_cm-1": [0, 373], "kinetic_energy_percent": {"Al": 59, "Fe": 32}}, {"branches": 3, "range_cm-1": [387, 451], "kinetic_energy_percent": {"Al": 89, "Fe": 11}}], "zero_point_energy_meV_per_atom": 48.2, "vibrational_free_energy_meV_per_atom": {"50 K": 48, "100 K": 47, "200 K": 37, "298 K": 18, "600 K": -81, "1000 K": -270}, "vibrational_entropy_J_per_K_mol_atoms": {"50 K": 0.7, "100 K": 4.6, "200 K": 14.6, "298 K": 22.7, "600 K": 38.9, "1000 K": 51.3}, "isochoric_heat_capacity_J_per_K_mol_atoms": {"50 K": 2.3, "100 K": 9.7, "200 K": 18.6, "298 K": 21.7, "600 K": 24.1, "1000 K": 24.6}, "isochoric_specific_heat_at_298_K_J_per_g_K": 0.532, "mean_on_site_force_constant_N_per_m": {"Zr": 128, "Fe": 187, "Al": 142}, "rms_displacement_along_one_axis_at_298_K_Å": {"Zr": 0.071, "Fe": 0.061, "Al": 0.073}, "rms_displacement_along_one_axis_at_0_K_Å": {"Zr": 0.037, "Fe": 0.038, "Al": 0.049}, "rms_displacement_by_axis_at_298_K_Å": {"Zr": {"c": 0.067, "perpendicular to c": 0.073}, "Fe": {"c": 0.06, "perpendicular to c": 0.062}, "Al": {"c": 0.075, "perpendicular to c": 0.072}}}, "structure": {"cell": {"a": 8.604, "c": 4.952}, "sites": [["Zr", "2a", 0, 0, 0], ["Fe", "8f", 0.25, 0.25, 0.25], ["Al", "8i", 0.3381, 0, 0], ["Al", "8j", 0.2838, 0.5, 0]], "relaxed_in": "r²SCAN", "starting_structure": "a calculated one from the Materials Project"}, "ground_state": {"method": "r²SCAN", "program": "dft", "energy_above_hull_meV_per_atom": 0, "magnetic_order": "ferromagnetic"}, "notes_on_the_results": {"notes": ["The zone's boundary is listed only where a wave doubles the cell. The softest mode there has 39% of its kinetic energy on Fe, 35% on Al and 26% on Zr, and moves the atoms mostly along c. Fe moves furthest.", "The forces are those of its calculated ferromagnetic order at 0 K."]}, "run_times": {"this_property": ["r²SCAN single point, 63 runs (spin-polarised): from 25 s (13 atoms, 648 k-points) to 11 min (78 atoms, 108 k-points) on 16 vCPUs, summing to 5.3 h.", "phonopy, phonon spectrum and thermal properties from given force constants (13 atoms): 2 s on 4 vCPUs (AMD EPYC).", "phonopy, phonon density of states from given force constants (13 atoms): 2 s on 4 vCPUs (AMD EPYC).", "phonopy, phonon dispersion from given force constants (13 atoms): 2 s on 4 vCPUs (AMD EPYC).", "Together these used 85 vCPU-hours."]}}